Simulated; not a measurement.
{"formula": "LaSe", "space_group": "Fm-3m", "property": "relaxed structure and ground state", "method": {"name": "RPBE", "program": "dft", "in_general": "The crystal is relaxed with density functional theory in a plane-wave PAW code, using RPBE, a GGA functional, with spin. DFT starts from a learned potential's guess (PET-MAD or PET-OMat) where that lies near the starting structure, and from the starting structure too where the guess goes far. A few collinear magnetic orders are tried wherever a moment survives, and the relaxation keeps the starting symmetry unless such an order lowers it. All this is at 0 K, for perfectly ordered crystals, without zero-point energy, spin–orbit coupling, a Hubbard U or long-range dispersion forces."}, "structure": {"cell": {"a": 6.159}, "sites": [["La", "4a", 0, 0, 0], ["Se", "4b", 0.5, 0.5, 0.5]], "relaxed_in": "RPBE", "starting_structure": "a measured one from the Crystallography Open Database", "before_relaxation": {"space_group": "Fm-3m", "cell": {"a": 6.044}, "sites": [["La", "4a", 0, 0, 0], ["Se", "4b", 0.5, 0.5, 0.5]]}}, "values": {"volume_Å3_per_atom": 29.2, "density_g_per_cm3": 6.19, "formation_energy_eV_per_atom": -1.908, "band_gap_eV": 0.0, "magnetic_order": "none"}, "measured": ["Measured at an unlisted temperature: a = 6.044 Å (Inorganic Materials (USSR) 5, 217, 1969; COD 1539378). The relaxed volume is 5.8% larger."], "notes_on_the_results": {"notes": ["Relaxed LaSe: space group Fm-3m, 2 atoms in the primitive cell, 29.20 Å³ per atom, 6.19 g/cm³", "Neighbours: La has 6 Se at 3.08 Å [LaSe₆ octahedron]. Se has 6 La at 3.08 Å.", "Formation energy: −1.908 eV per atom, from double hcp La (space group P6_3/mmc) and trigonal Se (space group P3_121).", "Magnetism: no moments. No lower state came from starting with parallel or opposed spins.", "Band gap (RPBE): none, so it is a metal. The density of states at the Fermi level, averaged over about 0.1 eV, is 0.72 per eV per atom."]}, "run_times": {"this_calculation": ["RPBE single point, 7 runs: from 1 s (2 atoms, 1,024 k-points, light settings) to 9 s (4 atoms, 512 k-points, spin-polarised, light settings) on 4 vCPUs, summing to 29 s.", "RPBE relaxation, 2 runs (2 atoms): 7 s (15×15×15 k-mesh, 4 steps) and 10 s (12×12×12 k-mesh, 5 steps) on 4 vCPUs.", "RPBE single point with band energies (2 atoms, 9×9×9 k-mesh, bands at 132 k-points): 2 s on 4 vCPUs (Intel Xeon).", "Together these used 3.2 vCPU-minutes."]}}